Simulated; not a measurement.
{"title": "H₂O breaking the last Si–O back bond of (*O)Si(OH)₃, with a neighbouring group of the surface as the proton's relay, on α-quartz SiO₂(0001) with 9.7 geminal silanols per nm² (after 1 H₂O)", "sort": "cleavage of the last back bond", "process": "chemical etching, by neutral molecules or atoms in a vacuum, with no ions, light or solvent", "equation": "(*O)Si(OH)₃ + H₂O(g) → *OH + Si(OH)₄(g)", "notation": "A star marks an atom that is bound to the rest of the solid, a dot a dangling bond, and (g) one molecule or atom in the gas.", "surface": "α-quartz SiO₂(0001) with 9.7 geminal silanols per nm². The surface had already been through (*O)₂Si(OH)₂ + H₂O(g) → (*O)Si(OH)₃ + *OH. Each earlier step gave the lowest such product that a search found, whatever its barrier.", "molecules": ["H₂O, water"], "series": [{"series": "A molecule breaks one of a surface atom's bonds (the etchant: H₂O; the surface: α-quartz SiO₂(0001) with 9.7 geminal silanols per nm²; the site: 1; the bond: to *O (a back bond); the atom's end groups: (OH)₃; the atom's bonds to the solid: 1; the earlier steps: 1 × H₂O)", "what_changes": "the proton's relay", "here": "a group of the surface"}, {"series": "A molecule breaks one of a surface atom's bonds (the etchant: H₂O; the proton's relay: a group of the surface; the atom's end groups: (OH)₃; the atom's bonds to the solid: 1; the earlier steps: 1 × H₂O; the kind of bond: one to the solid)", "what_changes": "the surface and its site", "here": "α-quartz SiO₂(0001) with 9.7 geminal silanols per nm²; site 1; (*O)Si(OH)₃; bond to *O (a back bond)"}, {"series": "A molecule breaks one of a surface atom's bonds (the etchant: H₂O; the proton's relay: a group of the surface; the surface: α-quartz SiO₂(0001) with 9.7 geminal silanols per nm²; the site: 1; the atom's end groups at first: (OH)₂; the kind of bond: one to the solid; the earlier steps' gas: H₂O)", "what_changes": "the number of earlier steps on that atom", "here": "1, (*O)Si(OH)₃, bond to *O (a back bond)"}], "method": {"slab": "The slab was cut from the bulk crystal, with five planes of Si. Its lowest layers are held at the bulk's places, and their cut bonds are capped with OH. Its top was annealed with the learned potential PET-MAD-S 1.6, and r²SCAN+rVV10 then chose among several forms. For this record DFT relaxed all but the 56 held atoms of the slab's 150 (Si₃₅H₃₀O₈₅), in a periodic cell of 12.88 by 12.88 Å at 120° (1.44 nm²) that is 27.5 Å high. The cell's sides and the held atoms' places were set beforehand, with our DFT code, another plane-wave PAW code.", "dft": "Plane-wave PAW DFT in VASP 6.6.1, with a cutoff of 500 eV, the Γ point alone, Gaussian smearing of 0.01 eV and a dipole correction. Each gas is one molecule in a box, at the same cutoff. The PAW datasets are VASP's H_GW, O_GW_new and Si, whose projectors are applied in real space on slabs. Structures were converged on r²SCAN+rVV10's own forces, to 0.03 eV/Å unless a doubt says otherwise, by our optimiser, in which a learned potential only chooses the next point. Each energy is then a single point from a fresh start, with its total moment held at a whole number. Where a closed shell on a slab had orbitals that polarise easily, or a narrow gap, a start with opposed moments was tried too, and a triplet if that won, if the gap was narrow or, in r²SCAN+rVV10, if one atom had filled and empty levels close together. A molecule with a small gap was tried at other total moments. Other methods began from r²SCAN+rVV10's moments, and on a slab kept an open shell's total. The lowest state is given, and that search can miss a lower one. The values in HSE06-D3(BJ), rev-vdW-DF2 and RPBE are such single points on r²SCAN+rVV10's structures, and not those methods' own minima or saddles. RPBE has no dispersion term, so can put a state that dispersion binds, as it does a large adsorbed molecule, far too high. Short launches in RPBE start each run, seed its spins, and print the charges of r²SCAN+rVV10's orbitals, which they then hold still. Their energies and forces, of which VASP can warn, aren't used. HSE06's exact exchange is on VASP's coarser grid (PRECFOCK = Fast), which by an estimate puts about 1% of such cases off by 0.02 to 0.05 eV, or over 10% of a small value.", "search": "Paths were searched with the potential PET-MAD (PET-MAD-S 1.6, learned from r²SCAN without spin), with D3(BJ) added. From 3 choices of reacting atoms it relaxed 227 poses with the bonds half made, tried to climb from 27 of them to saddles, and drove the bonds from 16 other starts, and found 15 paths, repeats included. 6 of the lowest paths were then tried in DFT. The record gives one that runs downhill from the gas if there is one, and otherwise the lowest, preferring those without side reactions. Each saddle has a negative curvature in DFT, and was followed down on both sides. A lower path, or another reaction altogether, may exist. Any barrier between the gas and the path's start wasn't searched for in DFT. Beside those counts, a second search from 40 new starts, with another learned potential, offered DFT no further path. The lowest product was also sought by a second search, from new starts. Products were only sought at the bonds that have a relay nearby.", "clusters": "A value “on a cluster” is the slab's in HSE06-D3(BJ), plus the named method's less HSE06-D3(BJ)'s on H12O6Si3, which is cut from each structure around the reacting atoms, with H on its 6 cut bonds. A gas is its own cluster. Those runs are PySCF's, all-electron and scalar-relativistic (X2C), with density fitting and no counterpoise correction. The functionals are in x2c-TZVPPall with added diffuse functions, and the VV10 and rVV10 terms are evaluated on densities that were converged without them. CCSD(T) is on restricted Hartree–Fock orbitals in x2c-TZVPPall, with a frozen core, and without the empty natural orbitals that MP2 and HSE06 hardly fill. MP2 adds those orbitals and the step to x2c-QZVPPall with diffuse functions, without extrapolating. Whatever the cluster leaves out, such as most of a molecule's binding by dispersion, stays the hybrid's. As a test of the cut, the change from r²SCAN+rVV10 to HSE06-D3(BJ) in the barrier differs by 0.04 eV between cluster and slab, or 2% of that value. In six steps of deposition, ωB97M-V's values on a cluster lay a mean 0.07 eV (6%) from its values on the whole slab in our DFT code, mostly binding more, and 0.19 eV (25%) for one adsorption.", "zero_point_terms": "They are harmonic, from the vibrations of 15 atoms at and around the reacting bonds, with all the others held. DFT's are from central differences of 0.03 Å, which soften the turning of an X–H, so that a free H₂'s or HF's reads up to about 200i cm⁻¹. "}, "known_errors": ["Where 17 saddles from the same search were set against experiments, mostly for small molecules on silicon and metals, r²SCAN+rVV10's energy from the gas was off by 0.38 eV on average (70% of their mean size), and too low in 16. Against seven measured activation energies of eliminations from silanes, halodisilanes and germanes in the gas, r²SCAN+rVV10 with zero-point terms was off by 0.18 eV on average (8%), and missed our mark on the changes between like reactions (0.28 eV off, or about 100% of their mean size). On those molecules ωB97M-V (7%) and CCSD(T) (5%) met our marks. The highest step of one atom's removal didn't predict the measured activation energies of eight whole etches of Si and SiO₂, and missed our mark. Three of those, all by halogens or their atoms, had a stage for which no path to a stable product was found, and the other five were off by 0.8 eV on average (about 80%). These checks, and any counts of repeated searches, are from calculations in our DFT code, another code. The quickest 26 of 28 steps that were searched afresh in both codes had the same sort of outcome, though in one a search found only a part of the path. Their r²SCAN+rVV10 barriers and other energies differed by a mean 0.018 eV (under 2%), and by at most 0.05 eV but for two reaction energies (0.13 and 0.28 eV), whose searches probably found different products. The other 2 weren't compared.", "In a random 44 steps with a whole barrier, a harder search from another seed moved that by a mean 0.04 eV (3%), and lowered no highest saddle by over 0.05 eV, but in two it found only a barrier 0.3 or 0.5 eV (5 or 48%) higher. Of eight with a partial or stray path, it lowered one by 1.05 eV (75% of those barriers' mean). Of 11 with no barrier, it gave a saddle in one. ", "Energies are electronic ones, extrapolated to no smearing, with no zero-point, thermal or entropy terms and no spin–orbit coupling. They hold for this slab and coverage, and the slab's size wasn't varied for this case.", "A surface that earlier steps prepared may not be in its lowest form. "], "doubts": ["Some of these results are doubtful; see the notes after them."], "reacting_bonds": {"mechanism_searched": "The reacting Si atom gains OH, and the O atom from which it parts gains H. The proton goes by way of a neighbouring group of the surface, which takes it and gives up one of its own.", "site_and_mechanism": "by a relay", "bonds_to_form": ["Si85–O151", "O134–H152", "O78–H141"], "bonds_to_break": ["O151–H152", "O134–H141", "Si85–O78"]}, "outcome": "One saddle was found on the path.", "values": [{"quantity": "barrier", "definition": "The energy of the saddle less that of the adsorbed complex. The path itself starts 1.36 eV above the latter, and no barrier between those two was calculated.", "eV": {"r²SCAN+rVV10": 1.7, "CCSD(T) on a cluster": 1.93, "HSE06-D3(BJ)": 1.86, "rev-vdW-DF2": 1.67, "RPBE": 2.01, "ωB97M-V on a cluster": 1.87}, "agreement": "The slab's 3 methods with dispersion span 0.19 eV, or 11% of r²SCAN+rVV10's value.", "zero_point_term_to_add_eV": {"r²SCAN+rVV10": -0.04}}, {"quantity": "saddle's energy from the gas", "definition": "The energy of the saddle less that of the reactants apart. It's negative where the saddle lies below the gas's level.", "eV": {"r²SCAN+rVV10": 1.02, "CCSD(T) on a cluster": 1.35, "HSE06-D3(BJ)": 1.22, "rev-vdW-DF2": 1.03, "RPBE": 1.73, "ωB97M-V on a cluster": 1.27}, "agreement": "The slab's 3 methods with dispersion agree on the sign, and span 0.20 eV, or 20% of r²SCAN+rVV10's value. RPBE, without dispersion, has the same sign as r²SCAN+rVV10.", "zero_point_term_to_add_eV": {"r²SCAN+rVV10": 0.07}}, {"quantity": "reverse barrier", "definition": "The energy of the saddle less that of the path's end.", "eV": {"r²SCAN+rVV10": 1.26, "CCSD(T) on a cluster": 1.5, "HSE06-D3(BJ)": 1.42, "rev-vdW-DF2": 1.28, "RPBE": 1.89, "ωB97M-V on a cluster": 1.46}, "agreement": "The slab's 3 methods with dispersion span 0.16 eV, or 13% of r²SCAN+rVV10's value.", "zero_point_term_to_add_eV": {"r²SCAN+rVV10": -0.03}}, {"quantity": "adsorption energy", "definition": "The energy of the adsorbed complex less that of the reactants apart. It's negative where the gas binds, before it reacts. Only places near the reacting sites were searched.", "eV": {"r²SCAN+rVV10": -0.68, "CCSD(T) on a cluster": -0.59, "HSE06-D3(BJ)": -0.64, "rev-vdW-DF2": -0.65, "RPBE": -0.28, "ωB97M-V on a cluster": -0.6}, "agreement": "The slab's 3 methods with dispersion agree on the sign, and span 0.04 eV, or 6% of r²SCAN+rVV10's value. RPBE, without dispersion, has the same sign as r²SCAN+rVV10.", "zero_point_term_to_add_eV": {"r²SCAN+rVV10": 0.11}}, {"quantity": "reaction energy", "definition": "The energy of the products apart less that of the reactants apart. It's negative where the step releases energy. The surface after was relaxed from this path's end, and may not be in its lowest form.", "eV": {"r²SCAN+rVV10": 0.9, "CCSD(T) on a cluster": 0.86, "HSE06-D3(BJ)": 0.85, "rev-vdW-DF2": 0.77, "RPBE": -0.14, "ωB97M-V on a cluster": 0.84}, "agreement": "The slab's 3 methods with dispersion agree on the sign, and span 0.13 eV, or 14% of r²SCAN+rVV10's value. RPBE, without dispersion, has the opposite sign to r²SCAN+rVV10.", "zero_point_term_to_add_eV": {"r²SCAN+rVV10": 0.01}}, {"quantity": "reaction energy before anything leaves", "definition": "The energy of the path's end less that of the reactants apart.", "eV": {"r²SCAN+rVV10": -0.23, "CCSD(T) on a cluster": -0.15, "HSE06-D3(BJ)": -0.2, "rev-vdW-DF2": -0.26, "RPBE": -0.17, "ωB97M-V on a cluster": -0.18}, "agreement": "The slab's 3 methods with dispersion agree on the sign, and span 0.06 eV, or 26% of r²SCAN+rVV10's value. RPBE, without dispersion, has the same sign as r²SCAN+rVV10.", "zero_point_term_to_add_eV": {"r²SCAN+rVV10": 0.1}}, {"quantity": "desorption energy of what leaves", "definition": "The energy of the products apart less that of the path's end. It includes the surface's relaxation afterwards, and no barrier to it was searched for.", "eV": {"r²SCAN+rVV10": 1.14, "CCSD(T) on a cluster": 1.01, "HSE06-D3(BJ)": 1.05, "rev-vdW-DF2": 1.03, "RPBE": 0.02, "ωB97M-V on a cluster": 1.03}, "agreement": "The slab's 3 methods with dispersion agree on the sign, and span 0.11 eV, or 10% of r²SCAN+rVV10's value.", "zero_point_term_to_add_eV": {"r²SCAN+rVV10": -0.09}}], "rate_constants": {"about": "log₁₀ of rates in s⁻¹ over one saddle at one site, by harmonic transition-state theory. Each takes its method's energies, and r²SCAN+rVV10's quantum vibrations of the atoms that the zero-point terms cover, with those under 50 cm⁻¹ raised to that. The spread is that of the methods with dispersion. It isn't the whole error, since tunnelling, other paths, anharmonic motion and the other atoms' entropy are left out. None is given where a barrier is too low for the theory, or from a molecule that the method binds by under 3kT. They haven't been checked against measurements, and aren't rates of growth or etching.", "tables": [{"of": "From the gas over the saddle. It's for a free site and an ideal gas at 1 Torr, and holds while adsorbed molecules mostly desorb again. None is given where they would mostly fill the site.", "rates": [{"celsius": 25, "log10_per_second": {"r²SCAN+rVV10": -16.4, "CCSD(T) on a cluster": -21.9, "HSE06-D3(BJ)": -19.7, "rev-vdW-DF2": -16.5, "RPBE": -28.4, "ωB97M-V on a cluster": -20.7}, "spread_in_decades": 5.5}, {"celsius": 250, "log10_per_second": {"r²SCAN+rVV10": -9.0, "CCSD(T) on a cluster": -12.1, "HSE06-D3(BJ)": -10.9, "rev-vdW-DF2": -9.0, "RPBE": -15.8, "ωB97M-V on a cluster": -11.4}, "spread_in_decades": 3.1}, {"celsius": 600, "log10_per_second": {"r²SCAN+rVV10": -5.0, "CCSD(T) on a cluster": -6.8, "HSE06-D3(BJ)": -6.1, "rev-vdW-DF2": -5.0, "RPBE": -9.0, "ωB97M-V on a cluster": -6.4}, "spread_in_decades": 1.8}]}, {"of": "From the adsorbed complex over the saddle. The molecule can desorb instead, so this doesn't rank gases by how readily they react.", "rates": [{"celsius": 25, "log10_per_second": {"r²SCAN+rVV10": -16.1, "CCSD(T) on a cluster": -19.9, "HSE06-D3(BJ)": -18.7, "rev-vdW-DF2": -15.6, "RPBE": -21.3, "ωB97M-V on a cluster": -18.9}, "spread_in_decades": 4.3}, {"celsius": 250, "log10_per_second": {"r²SCAN+rVV10": -4.1, "CCSD(T) on a cluster": -6.3, "HSE06-D3(BJ)": -5.7, "rev-vdW-DF2": -3.8, "RPBE": -7.1, "ωB97M-V on a cluster": -5.8}, "spread_in_decades": 2.5}, {"celsius": 600, "log10_per_second": {"r²SCAN+rVV10": 2.2, "CCSD(T) on a cluster": 0.9, "HSE06-D3(BJ)": 1.3, "rev-vdW-DF2": 2.4, "RPBE": null, "ωB97M-V on a cluster": 1.2}, "spread_in_decades": 1.5}]}, {"of": "Backwards from the path's end over the saddle. The molecule can desorb instead, so this doesn't rank gases by how readily they react.", "rates": [{"celsius": 25, "log10_per_second": {"r²SCAN+rVV10": -9.1, "CCSD(T) on a cluster": -13.3, "HSE06-D3(BJ)": -11.9, "rev-vdW-DF2": -9.6, "RPBE": null, "ωB97M-V on a cluster": -12.5}, "spread_in_decades": 4.2}, {"celsius": 250, "log10_per_second": {"r²SCAN+rVV10": -0.5, "CCSD(T) on a cluster": -2.9, "HSE06-D3(BJ)": -2.0, "rev-vdW-DF2": -0.7, "RPBE": null, "ωB97M-V on a cluster": -2.4}, "spread_in_decades": 2.4}, {"celsius": 600, "log10_per_second": {"r²SCAN+rVV10": 4.1, "CCSD(T) on a cluster": 2.6, "HSE06-D3(BJ)": 3.1, "rev-vdW-DF2": 3.9, "RPBE": null, "ωB97M-V on a cluster": 2.9}, "spread_in_decades": 1.5}]}]}, "notes": ["A separate search over sites and conformers found no product of this equation alone that lies more than 0.05 eV below this path's."], "states": {"about": "All of these are r²SCAN+rVV10's, unless a key names another method. An atom's number is its place in the cell, and a bonded neighbour is any atom within about 1.3 times the sum of the covalent radii, which at a saddle can be a mere contact. Energies count from the surface before the step, with any arriving gas far away. An imaginary wavenumber is from DFT's curvature along a direction that the optimiser's model gave, so its size is roughly a lower limit. Stiff vibrations are the harmonic ones above 1300 cm⁻¹, of the atoms around the reacting bonds alone. A slab's gap and edges are those of the whole thin slab at its k-points, surface states and underside included, so they aren't the material's own. Where a molecule has no bound empty level, its LUMO is a state of its box. The dipole is the whole cell's, and is positive where its positive end is on top. Bader's charges are from VASP's smooth valence density, in basins that critic2 found, and in tests lay up to 0.23 e from those of our DFT code (about 6% of Si's, and 10% of H's). ", "in_order": [{"state": "the surface before the step", "is": "a minimum", "lengths_Å": {"O78–H141": 3.27, "O134–H141": 0.98, "Si85–O78": 1.63}, "stiff_vibrations_per_cm": [3459, 3526, 3665, 3856], "bonded_neighbours_Å": {"O78": "Si66 1.63, Si85 1.63", "Si85": "O140 1.62, O120 1.63, O148 1.63, O78 1.63", "O134": "H141 0.98, Si86 1.62", "H141": "O134 0.98"}, "bader_charges_e": {"O78": -1.63, "Si85": 3.23, "O134": -1.51, "H141": 0.7}, "gap_eV": {"r²SCAN+rVV10": 6.3, "HSE06-D3(BJ)": 7.48}, "band_edges_from_the_vacuum_eV": {"r²SCAN+rVV10": {"highest_filled": -7.94, "lowest_empty": -1.64}, "HSE06-D3(BJ)": {"highest_filled": -8.87, "lowest_empty": -1.38}}, "dipole_e_Å": 0.17, "angles_deg": {"Si85–O78–Si66": 146}}, {"state": "the arriving gas", "is": "a molecule of H₂O", "lengths_Å": {"O151–H152": 0.96}, "stiff_vibrations_per_cm": [1629, 3778, 3882], "bonded_neighbours_Å": {"O151": "H152 0.96, H153 0.96", "H152": "O151 0.96"}, "bader_charges_e": {"O151": -1.25, "H152": 0.62}, "homo_lumo_gap_eV": {"r²SCAN+rVV10": 7.19, "HSE06-D3(BJ)": 7.95}}, {"state": "the adsorbed complex", "is": "a minimum off the path, the lowest that was found with the gas whole, which may lie at another site", "energy_eV": -0.68, "lengths_Å": {"O151–H152": 0.99, "H152–O134": 1.69, "O151–H130": 1.75}, "stiff_vibrations_per_cm": [1604, 3283, 3421, 3478, 3517, 3633, 3841], "bonded_neighbours_Å": {"H130": "O123 0.98", "O134": "H141 0.98, Si86 1.62", "O151": "H153 0.96, H152 0.99", "H152": "O151 0.99"}, "bader_charges_e": {"H130": 0.69, "O134": -1.52, "O151": -1.32, "H152": 0.69, "sum over the atoms from the gas": 0.02}, "gap_eV": {"r²SCAN+rVV10": 6.31, "HSE06-D3(BJ)": 7.48}, "dipole_e_Å": 0.32}, {"state": "the path's start", "is": "a minimum", "energy_eV": 0.68, "lengths_Å": {"Si85–O151": 1.89, "O134–H152": 1.5, "O78–H141": 2.79, "O151–H152": 1.01, "O134–H141": 0.98, "Si85–O78": 1.69}}, {"state": "the saddle", "is": "a saddle", "energy_eV": 1.02, "lengths_Å": {"Si85–O151": 1.74, "O134–H152": 1.07, "O78–H141": 1.48, "O151–H152": 1.42, "O134–H141": 1.06, "Si85–O78": 1.85}, "angles_deg": {"H152–O151–Si85": 111, "O78–Si85–O151": 85, "O151–H152–O134": 147, "H141–O134–H152": 93, "O134–H141–O78": 154, "Si85–O78–H141": 102}, "imaginary_wavenumber_per_cm": 319, "stiff_vibrations_per_cm": [1554, 2070, 2460, 3738, 3746, 3785, 3822], "bonded_neighbours_Å": {"O78": "Si66 1.62, Si85 1.85", "Si85": "O148 1.67, O120 1.68, O140 1.69, O151 1.74, O78 1.85", "O134": "H141 1.06, H152 1.07, Si86 1.68", "H141": "O134 1.06", "O151": "H153 0.97, Si85 1.74", "H152": "O134 1.07"}, "bader_charges_e": {"O78": -1.58, "Si85": 3.23, "O134": -1.47, "H141": 0.68, "O151": -1.41, "H152": 0.7}, "gap_eV": {"r²SCAN+rVV10": 5.82, "HSE06-D3(BJ)": 7.0}, "dipole_e_Å": 0.12}, {"state": "the path's end", "is": "a minimum", "energy_eV": -0.23, "lengths_Å": {"Si85–O151": 1.66, "O134–H152": 0.97, "O78–H141": 0.97, "O151–H152": 2.41, "O134–H141": 2.04, "Si85–O78": 3.48}, "stiff_vibrations_per_cm": [3379, 3468, 3513, 3612, 3725, 3858], "bonded_neighbours_Å": {"O78": "H141 0.97, Si66 1.64", "Si85": "O140 1.61, O120 1.63, O148 1.64, O151 1.66", "O134": "H152 0.97, Si86 1.65", "H141": "O78 0.97", "O151": "H153 0.98, Si85 1.66", "H152": "O134 0.97"}, "bader_charges_e": {"O78": -1.47, "Si85": 3.22, "O134": -1.46, "H141": 0.67, "O151": -1.51, "H152": 0.66}, "gap_eV": {"r²SCAN+rVV10": 6.26, "HSE06-D3(BJ)": 7.46}, "dipole_e_Å": 0.15}, {"state": "the surface after the step", "is": "a minimum", "lengths_Å": {"O134–H152": 0.96, "O78–H141": 0.98, "O134–H141": 3.84}, "stiff_vibrations_per_cm": [3428, 3835], "bonded_neighbours_Å": {"O78": "H141 0.98, Si66 1.63", "O134": "H152 0.96, Si86 1.64", "H141": "O78 0.98", "H152": "O134 0.96"}, "bader_charges_e": {"O78": -1.5, "O134": -1.47, "H141": 0.7, "H152": 0.68}, "gap_eV": {"r²SCAN+rVV10": 6.23, "HSE06-D3(BJ)": 7.41}, "band_edges_from_the_vacuum_eV": {"r²SCAN+rVV10": {"highest_filled": -8.13, "lowest_empty": -1.89}, "HSE06-D3(BJ)": {"highest_filled": -9.06, "lowest_empty": -1.65}}, "dipole_e_Å": -0.03}, {"state": "the leaving gas", "is": "a molecule of SiH₄O₄", "lengths_Å": {"Si85–O151": 1.63}, "stiff_vibrations_per_cm": [3856, 3857, 3861, 3862], "bonded_neighbours_Å": {"Si85": "O148 1.63, O140 1.63, O120 1.63, O151 1.63", "O151": "H153 0.96, Si85 1.63"}, "bader_charges_e": {"Si85": 3.23, "O151": -1.48}, "homo_lumo_gap_eV": {"r²SCAN+rVV10": 7.21, "HSE06-D3(BJ)": 7.94}}]}, "structures": {"about": "Positions in Å of the reacting groups and the atoms that hold them, with the vacuum along +z. The minima and saddles are r²SCAN+rVV10's. The slab is periodic in its plane, so two bonded atoms may be printed a cell apart.", "the path's start": "Si66 4.16 1.03 12.54; O78 3.65 0.43 13.92; Si85 3.14 -0.52 15.23; Si86 1.54 4.19 14.27; O120 4.00 0.34 16.38; H127 3.86 0.01 17.27; O134 2.21 2.94 15.10; O140 2.13 -1.52 16.12; H141 3.19 2.92 15.09; H147 2.33 -2.45 15.99; O148 4.05 -1.84 14.68; H150 4.28 -1.71 13.75; O151 1.56 0.53 15.15; H152 1.70 1.53 15.17; H153 0.85 0.19 15.72", "the saddle": "Si66 4.23 1.15 12.55; O78 3.59 0.79 14.00; Si85 3.25 -0.25 15.49; Si86 1.50 4.06 14.19; O120 4.25 0.82 16.31; H127 4.34 0.52 17.22; O134 2.10 2.61 14.80; O140 2.90 -1.15 16.87; H141 2.88 2.05 14.35; H147 2.87 -2.10 16.72; O148 3.79 -1.59 14.64; H150 3.69 -1.53 13.68; O151 1.62 0.32 15.33; H152 1.59 1.73 15.13; H153 1.04 -0.08 15.98", "the path's end": "Si66 4.24 1.13 12.45; O78 3.81 0.46 13.88; Si85 2.30 -1.27 16.50; Si86 1.53 4.03 14.25; O120 2.56 -0.39 17.85; H127 2.77 -0.87 18.65; O134 2.17 2.68 14.94; O140 1.65 -2.69 16.89; H141 3.10 0.98 14.29; H147 1.97 -3.45 16.38; O148 3.66 -1.51 15.62; H150 3.74 -0.92 14.84; O151 1.36 -0.29 15.55; H152 1.59 2.11 15.47; H153 0.38 -0.37 15.59"}, "notes_on_the_results": {"doubts": ["The path's start lies 1.36 eV above the adsorbed complex. No path up to it was converged, so a higher saddle may lie there."]}, "run_times": ["search for the lowest product with the learned potential PET-MAD and D3(BJ), 3 runs (150 to 153 atoms): 655 to 864 s each on 16 vCPUs (AMD EPYC).", "relaxations with the learned potential PET-MAD and D3(BJ) (150 atoms): 854 s on 8 vCPUs (Intel Xeon).", "search for the step's paths with the learned potential PET-MAD and D3(BJ) (153 atoms): 12,121 s on 16 vCPUs (AMD EPYC).", "starts for a second search with the learned potential PET-MAD and D3(BJ) (153 atoms): 826 s on 8 vCPUs (AMD EPYC).", "searches for saddles and their ends with a learned potential, and not DFT (153 atoms): 244 s on one shared H100.", "first guesses at the step's saddles with the learned potential PET-MAD and D3(BJ) (153 atoms): 720 s on 16 vCPUs (AMD EPYC).", "relaxations with a learned potential, and not DFT (144 atoms): 30 s on one shared H100.", "checks of the proposed structures with the learned potential PET-MAD and D3(BJ) (153 atoms): 65 s on 8 vCPUs (AMD EPYC).", "single points of a molecule or a capped cluster in HSE06-D3(BJ), ωB97M-V, r²SCAN+rVV10, in a triple-zeta basis, in PySCF, 7 runs (3 to 21 atoms): 12 to 218 s each on 8 vCPUs (AMD EPYC, Intel Xeon).", "CCSD(T) of a molecule or a capped cluster in a triple-zeta basis, with MP2 in a quadruple-zeta one, in PySCF, 4 runs (18 to 21 atoms): 399 to 1,178 s each on 16 vCPUs (AMD EPYC, Intel Xeon).", "CCSD(T) of a molecule or a capped cluster in a triple-zeta basis, with MP2 in a quadruple-zeta one, in PySCF, 3 runs (3 to 12 atoms): 6 to 61 s each on 8 vCPUs (AMD EPYC, Intel Xeon)."]}